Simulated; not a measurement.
{"fragment": "Ni(CO)4", "formula": "NiC4O4", "covered_by": "I*, 5 in the cell, or 4.3 a nm²", "face": "NiSi(111)", "about": "Part of a network of reactions for the thermal atomic layer deposition of NiSi on itself. The slab was cut from the crystal at rev-vdW-DF2's lattice (a = 5.156, b = 3.364, c = 5.600 Å), and is 8.2 Å thick, with its lowest 57% of atoms held and Ni and Si outermost. In rev-vdW-DF2 it had the lowest surface energy, by only 1 to 3%, of 39 endings of 9 low-index faces that aren't polar, each in its smallest cell, at chemical potentials midway between those of the film's equilibria with its two neighbouring solids. In rev-vdW-DF2's tests of this slab with Cl, CO and an adatom, a finer k-mesh than the energies' moved an energy of adsorption by up to 0.01 eV (0.8%), a wider cell (where the site was the same) by 0.009 eV (0.7%), and more held layers by 0.03 eV (2.3%), where the percentages are of those energies' mean size.", "method": "Plane-wave PAW DFT in our DFT code. rev-vdW-DF2 made the structures and vibrations, from starts that learned potentials proposed, and r²SCAN+rVV10, optB88-vdW and RPBE are single points on those structures. optB88-vdW is close kin to rev-vdW-DF2, so their agreement shows little. RPBE has no dispersion, so it binds large fragments too weakly, to the slab and to each other. A star marks what is adsorbed. Energies are electronic, with no zero-point energy unless they say so. PET-MAD ran with D3 dispersion. The slab is Ni42Si48, with its lowest 51 atoms held, in a cell of 1.16 nm² by 30 Å, with a dipole correction. Its k-mesh is 2×2 shifted for structures and 3×3 shifted for energies, which are extrapolated from a Gaussian smearing of 0.2 eV. Each energy had a search for lower electronic states. rev-vdW-DF2's also tested for a magnet, and the other methods have spin only where it found one. In a bond or a structure the slab's atoms are marked (s) and the layer's (l), and z is from the slab's highest atom under the layer alone. Atoms count as bonded within 1.22 times the sum of their covalent radii plus 0.1 Å, and hollows of different stacking aren't told apart. Wavenumbers are with the slab held still, so by the reduced mass the stretch of a bond to one of its atoms is too low, by up to about half where that atom is much the lighter. The layer is held still too, so the stretch of a heavy atom's bond to one of its light atoms can be several times too low. The layer's copies are spectators, and whatever the equation names is added to them. Every structure has that same count, which stay whole on the slab but are arranged anew, and its energy is taken against the layer alone, as its own search arranged it, which needn't be the lowest way. What is added can squeeze the spectators into the rest of a small cell, which can cost more than on a wide face at this coverage. Only a metal atom that is added, bare or in a complex, may bond to spectators, and not if one of its ligands is their like. Any other bond to one counts as another species, and so as another step. Whether such a layer would form, or last at a process's temperature, isn't tested here.", "the_layer_alone_in_rev-vdW-DF2": {"copies_by_their_bonds": {"I to 1 Ni and 1 Si": 3, "I to 1 Si": 2}}, "known_errors": ["Against 9 binding energies of H, O and small molecules on Ru, Rh and Ir, derived from measurements, the mean absolute error was 0.33 eV (29% of the mean size) in rev-vdW-DF2, 0.49 (43%) in r²SCAN+rVV10, 0.33 (29%) in optB88-vdW and 0.29 (25%) in RPBE. In rev-vdW-DF2, all of them were too strong. RPBE's error is mostly that of NH₃ and two alkanes, which it binds too weakly or not at all. In rev-vdW-DF2, 7 differences between them of over 0.2 eV (0.61 on average) were 25% off, and 100% had the right sign. So rev-vdW-DF2 missed our pass mark (0.2 eV and 25%, with differences under 50% off and 85% right in sign). Trends between faces are barely tested. No measured case had a halogen, a precursor or a large ligand, or was on Mo or a compound.", "In all 26 whole reactions that were checked against tabulated enthalpies (of metal halides, carbonyls and RuO₄), all four methods put the way from the gaseous precursor to the film too far uphill, by a mean 1.6 to 1.9 eV a molecule (47% to 57% of the mean size). Their spread doesn't show this error, and how it's shared among the steps is unknown.", "That check is of clean faces. Among spectators only two values were checked, water's binding among O on Ru and CO's barrier to burning among O on Rh (with 0.44 of a layer, against the measured 0.5), and the mean absolute error was 0.18 eV (20% of the mean size) in rev-vdW-DF2, 0.33 (37%) in r²SCAN+rVV10, 0.18 (21%) in optB88-vdW and 0.27 (30%) in RPBE. These are too few for a pass.", "A lower arrangement may exist. A fragment that is no step's reactant has seldom had such a start.", "Of 161 random states and tops on covered faces, a search twice as long from another seed found one lower by over 0.1 eV for 29 (18%), by 1.12 eV at most, and only a higher one for 25. It found one for 1 of the 2 that had none.", "In 14 random cases with no spin in the narrower cells, VASP's r²SCAN+rVV10 gave the saddles' heights over their two ends within 0.008 eV of this program's on average (1.0% of their mean size), and 0.04 eV at worst."], "search": "The learned potential PET-MAD relaxed 56 starts, and then 32 changes to the lowest. The starts brought the free molecule down onto the layer or into a hole in it, or took its poses from the clean face, so a lower form may lie behind a barrier. Another learned potential relaxed the lowest again. DFT relaxed 6 of the proposed structures.", "reaction": "Ni(CO)4(g) → Ni(CO)4*", "its_energy_eV": {"covered": {"rev-vdW-DF2": -0.36, "r²SCAN+rVV10": -0.45, "optB88-vdW": -0.52, "RPBE": 0.23, "range": "0.75 eV, 192% of their mean size (0.16 eV without RPBE)", "signs": "differ, but only by RPBE's"}, "clean": {"rev-vdW-DF2": -1.15, "r²SCAN+rVV10": -1.47, "optB88-vdW": -1.08, "RPBE": 0.5}}, "rise_from_the_clean_face_eV": {"rev-vdW-DF2": 0.79, "r²SCAN+rVV10": 1.03, "optB88-vdW": 0.57, "RPBE": -0.27, "range": "1.30 eV, 195% of their mean size (0.46 eV without RPBE)", "signs": "differ, but only by RPBE's"}, "entrance": "PET-MAD pressed the molecule through the layer onto the slab and lifted it off in several ways, and DFT relaxed only the highest point of the lowest one or two, with the height of its centre held and springs that keep its bonds from stretching far, which can raise it. A point whose layer then moved by over 0.8 Å is passed over, so the easiest way in may be lower. It lay 4.0 Å from the slab, and at -0.24 eV against the free molecule in rev-vdW-DF2. So no clear barrier over the gas was seen, but the potential may hide one further in. The layer moved by up to 0.3 Å in that relaxation, so a point further in may lie higher.", "in_rev-vdW-DF2": {"bonded": "it lies clear of the slab", "bonded_on_the_clean_face": "Ni to 1 Ni and 2 Si; C to 1 Ni; C to 1 Ni and 2 Si; O to 1 Si", "bonds_to_the_slab_Å": "none, and the nearest contact is 3.67 Å", "own_bonds_Å": {"Ni1–C2": 1.81, "C2–O3": 1.15, "Ni1–C4": 1.81, "C4–O5": 1.15, "Ni1–C6": 1.81, "C6–O7": 1.15, "Ni1–C8": 1.81, "C8–O9": 1.15}, "bader_charge_e": -0.05, "bader_charges_e": {"Ni1": 0.58, "C2": 0.96, "O3": -1.12, "C4": 0.96, "O5": -1.14, "C6": 0.96, "O7": -1.12, "C8": 0.97, "O9": -1.11}, "work_function_eV": {"the_layer_alone": 4.87, "with_it": 4.89}, "wavenumbers_cm-1": "19 21 29 30 33 48 66 70 77 82 91 280 282 282 400 453 453 457 468 470 473 478 481 2020 2026 2037 2098", "to_the_nearest_spectators_Å": ["O3–I(l) 3.76", "O5–I(l) 3.79", "C6–I(l) 3.86"], "structure_Å": "Ni1 0.00 0.00 5.12; C2 1.12 1.42 5.07; O3 1.83 2.32 5.08; C4 0.30 -1.09 3.70; O5 0.51 -1.81 2.83; C6 -1.72 0.58 5.13; O7 -2.80 0.95 5.17; C8 0.31 -0.94 6.63; O9 0.50 -1.54 7.59; I(l) 3.26 4.28 2.20; I(l) -1.13 -5.13 2.00; I(l) -1.07 3.06 2.25"}, "notes": ["Ni(CO)4* is bound differently on the clean face (Ni to 1 Ni and 2 Si; C to 1 Ni; C to 1 Ni and 2 Si; O to 1 Si), so the two faces' values are of unlike states."], "doubts": ["Some of these results are doubtful; see the notes after them."], "notes_on_the_results": {"doubts": ["In rev-vdW-DF2 2 of 5 starts of Ni(CO)4* on the clean face didn't stay as they were. The lowest of those became Ni(CO)3* + CO*, 0.41 eV below the given state, which may be short-lived."]}, "run_times": ["a search for a fragment's layers with the learned potential PET-MAD (102 atoms): 2,554 s on 16 vCPUs (AMD EPYC).", "anneals by molecular dynamics, and relaxations with a learned potential, and not DFT (95 atoms): 76 s on one shared H100.", "relaxations with a learned potential, and not DFT, 2 runs (95 to 104 atoms): 1 to 2 s each on one shared H100.", "rev-vdW-DF2 relaxation of a slab in our DFT code, 10 runs (95 to 104 atoms): 68 to 374 s each on 16 vCPUs (AMD EPYC, Intel Xeon).", "rev-vdW-DF2 single point on a slab in our DFT code, with a search for lower electronic states, 7 runs (95 to 104 atoms): 29 to 599 s each on 16 vCPUs (AMD EPYC, Intel Xeon).", "a search for a fragment's poses with the learned potential PET-MAD (99 atoms): 2,211 s on 16 vCPUs (Intel Xeon).", "a search for a fragment's poses among spectators with the learned potential PET-MAD (104 atoms): 803 s on 16 vCPUs (AMD EPYC).", "r²SCAN+rVV10 single point on a slab in our DFT code, with a search for lower electronic states, 4 runs (95 to 104 atoms): 353 to 653 s each on 16 vCPUs (Intel Xeon).", "optB88-vdW single point on a slab in our DFT code, with a search for lower electronic states, 4 runs (95 to 104 atoms): 55 to 142 s each on 16 vCPUs (AMD EPYC, Intel Xeon).", "RPBE single point on a slab in our DFT code, with a search for lower electronic states, 4 runs (95 to 104 atoms): 43 to 160 s each on 16 vCPUs (AMD EPYC, Intel Xeon).", "rev-vdW-DF2 force constants of an adsorbate by finite differences in our DFT code, 2 runs (104 atoms): 494 to 2,039 s each on 16 vCPUs (AMD EPYC, Intel Xeon).", "rev-vdW-DF2 relaxation with a molecule's height held in our DFT code, with the learned potential PET-MAD choosing the steps, 2 runs (104 atoms): 179 to 368 s each on 16 vCPUs (AMD EPYC)."]}